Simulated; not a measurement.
{"title": "On β-ZrF₄(-111), Zn(C₂H₅)₂ hands one C₂H₅ to one Zr atom, and leaves with one of the surface's halogen atoms", "sort": "barrier of a ligand exchange", "process": "A model of a step in thermal atomic layer etching. Materials and reagents are varied systematically, so this pair needn't be a known or workable etch.", "equation": "F* + Zn(C₂H₅)₂ → C₂H₅* + ZnF(C₂H₅)", "notation": "A star marks what is bound to the surface. Each gas is the one written molecule, though some would condense or form dimers, as those of Al and Ga do strongly.", "surface": "β-ZrF₄(-111). The reacting atom is one of the top Zr atoms, chosen for its low coordination. It starts with 6 F as neighbours, of which 1 F is terminal. Only paths that hand the ligand to that atom were searched.", "series": [{"series": "On fluorides and fluorinated surfaces, Zn(C₂H₅)₂ hands one C₂H₅ to a metal atom, and leaves with one of the surface's halogen atoms", "what_changes": "the surface", "here": "β-ZrF₄(-111)"}, {"series": "On surfaces of ZrF₄, Zn(C₂H₅)₂ hands one C₂H₅ to a metal atom, and leaves with one of the surface's halogen atoms", "what_changes": "the face or the site", "here": "β-ZrF₄(-111)"}], "method": {"slab": "The slab was cut from the crystal, at r²SCAN+rVV10's lattice, as a stoichiometric and nonpolar one whose ending the learned potential PET-MAD chose. Both its sides were relaxed in r²SCAN+rVV10 before its lowest atoms were held. For this record DFT relaxed all but the 40 held atoms of the slab's 135 (Zr₂₇F₁₀₈), in a periodic cell of 12.59 by 15.35 Å at 112° (1.80 nm²) that is 27.5 Å high.", "dft": "Plane-wave PAW DFT, with a cutoff of 570 eV (around which the plane waves fade out), the Γ point alone, Gaussian smearing of 0.02 eV and a dipole correction. Each gas is one molecule in a box, at the same cutoff. Structures were converged on r²SCAN+rVV10's own forces, to 0.03 eV/Å unless a doubt says otherwise, by our optimiser, in which a learned potential only chooses the next point. Each energy is then a single point with a search for lower electronic states, magnetic ones included. The values in HSE06-D3(BJ), rev-vdW-DF2, RPBE and ωB97M-V are such single points on r²SCAN+rVV10's structures, and not those methods' own minima or saddles. RPBE has no dispersion term, so can put a state that dispersion binds, as it does a large adsorbed molecule, far too high.", "search": "Paths were searched with the potential PET-MAD (PET-MAD-S 1.6, learned from r²SCAN without spin), with D3(BJ) added. From 30 choices of reacting atoms it relaxed 286 poses with the bonds half made, tried to climb from 64 of them to saddles, and drove the bonds from 52 other starts, and found 79 paths, repeats included. The choices were of these sorts: Zn goes to a terminal F of the same Zr atom; Zn goes to a terminal F that isn't bonded to that Zr atom; Zn goes to a bridging F of the same Zr atom. 2 of the lowest paths were then tried in DFT. The record gives one that runs downhill from the gas if there is one, and otherwise the lowest, preferring those without side reactions. Each saddle has a negative curvature in DFT, and was followed down on both sides. A lower path, or another reaction altogether, may exist. Any barrier between the gas and the path's start wasn't searched for in DFT. Where a path's products lie above its saddle, it was ranked mostly by their energy in the potential. The potential also searched for deeper bound states, from about 30 starts in which the ligand had already passed. In r²SCAN+rVV10, none had a rise to the products over 0.1 eV above the path's largest.", "zero_point_terms": "They are harmonic, from the vibrations of 20 atoms at and around the reacting bonds, with all the others held. None is given for a value whose free molecule isn't wholly among those atoms.", "warnings": "The optimiser's points go through the program's interface for dynamics, which can warn of a trajectory's energy whenever the search jumps to an unrelated structure. A real change of electronic state at a given structure shows against its single point, and is then listed as a doubt."}, "known_errors": ["This sort missed our check against the temperatures at which chlorosilanes begin to exchange Cl for F on fluoride powders, which tests only an order. Over 14 cases, the path's highest point over the free reagent in r²SCAN+rVV10 put 16 of 22 like pairs (73%) in the measured order, where the mark was 75% and chance gives 50%. No other reagent or sort of surface was tested. Si(CH₃)₄, which doesn't react, lay above SiCl₄ on 5 of the 5 fluorides that have both values, where the mark was 5 of 6. No single step's measured barrier was found.", "A search with twice the effort and another seed led DFT to a highest saddle or a product over 0.1 eV lower in 8 of 28 repeated cases (by up to 1.19 eV), and to another sort of outcome in 3. On bare oxides alone, it found a lower one in 4 of 7. A finer k-mesh changed 14 cases' energies by 0.003 eV on average (0.4% of their mean size), and by at most 0.01.", "Molecules and crystals passed our check of the changes between like cases, against measured or tabulated enthalpies, which include the vibrations that these energies lack. r²SCAN+rVV10's mean errors, with their shares of the enthalpies' mean size, were 0.17 eV (5%) for 19 sublimations of halides, 0.10 eV (9%) for 13 gaseous dimers and adducts, 0.31 eV (33%) for 9 gas reactions that each exchange two to four F for Cl (half of it from InF₃ alone) and 0.33 eV (35%) for 4 reactions that form gaseous acetylacetonates. In the first two groups its values mostly lie above the enthalpies. On r²SCAN+rVV10's structures the four shares were 4, 8, 50 and 52% in HSE06-D3(BJ); 11, 10, 39 and 46% in rev-vdW-DF2; 43, 42, 41 and 53% in RPBE; 4, 5, 35 and 24% in ωB97M-V.", "Energies are electronic ones, extrapolated to no smearing, with no zero-point, thermal or entropy terms and no spin–orbit coupling. They hold for this slab and coverage, and the slab's size wasn't varied for this case."], "doubts": ["Some of these results are doubtful; see the notes after them."], "reacting_bonds": {"site_and_mechanism": "Zn goes to a terminal F that isn't bonded to that Zr atom", "bonds_to_form": ["C144–Zr17", "Zn136–F120"], "bonds_to_break": ["Zn136–C144"]}, "outcome": "One saddle was found on the path. The step's largest rise is from the path's start to the products apart.", "values": [{"quantity": "barrier", "definition": "The energy of the saddle less that of the path's start.", "eV": {"r²SCAN+rVV10": 0.34, "HSE06-D3(BJ)": 0.41, "rev-vdW-DF2": 0.51, "RPBE": 0.83, "ωB97M-V": 0.46}, "agreement": "The slab's 4 methods with dispersion span 0.17 eV, or 50% of r²SCAN+rVV10's value.", "zero_point_term_to_add_eV": {"r²SCAN+rVV10": 0.02}}, {"quantity": "saddle's energy from the gas", "definition": "The energy of the saddle less that of the reactants apart. It's negative where the saddle lies below the gas's level.", "eV": {"r²SCAN+rVV10": -0.3, "HSE06-D3(BJ)": -0.28, "rev-vdW-DF2": 0.05, "RPBE": 1.25, "ωB97M-V": -0.17}, "agreement": "The slab's 4 methods with dispersion disagree on the sign, and span 0.35 eV, or 117% of r²SCAN+rVV10's value. RPBE, without dispersion, has the opposite sign to r²SCAN+rVV10."}, {"quantity": "reverse barrier", "definition": "The energy of the saddle less that of the path's end.", "eV": {"r²SCAN+rVV10": 0.12, "HSE06-D3(BJ)": 0.09, "rev-vdW-DF2": 0.02, "RPBE": 0.1, "ωB97M-V": 0.14}, "agreement": "The slab's 4 methods with dispersion span 0.12 eV, or 100% of r²SCAN+rVV10's value.", "zero_point_term_to_add_eV": {"r²SCAN+rVV10": 0.0}}, {"quantity": "largest rise", "definition": "Each method's own largest rise from one state to a later one, between the reactants and the products, among the states that it calculated. In r²SCAN+rVV10 it's from the path's start to the products apart.", "eV": {"r²SCAN+rVV10": 2.49, "HSE06-D3(BJ)": 2.48, "rev-vdW-DF2": 2.25, "RPBE": 1.73, "ωB97M-V": 2.55}, "agreement": "The slab's 4 methods with dispersion span 0.30 eV, or 12% of r²SCAN+rVV10's value."}, {"quantity": "adsorption energy", "definition": "The energy of the path's start less that of the reactants apart. It's negative where the gas binds, before it reacts. Only places near the reacting sites were searched.", "eV": {"r²SCAN+rVV10": -0.64, "HSE06-D3(BJ)": -0.68, "rev-vdW-DF2": -0.46, "RPBE": 0.42, "ωB97M-V": -0.62}, "agreement": "The slab's 4 methods with dispersion agree on the sign, and span 0.22 eV, or 34% of r²SCAN+rVV10's value. RPBE, without dispersion, has the opposite sign to r²SCAN+rVV10."}, {"quantity": "reaction energy", "definition": "The energy of the products apart less that of the reactants apart. It's negative where the step releases energy. The surface after was relaxed from this path's end, and may not be in its lowest form.", "eV": {"r²SCAN+rVV10": 1.84, "HSE06-D3(BJ)": 1.8, "rev-vdW-DF2": 1.79, "RPBE": 1.73, "ωB97M-V": 1.93}, "agreement": "The slab's 4 methods with dispersion agree on the sign, and span 0.14 eV, or 8% of r²SCAN+rVV10's value. RPBE, without dispersion, has the same sign as r²SCAN+rVV10."}, {"quantity": "reaction energy before anything leaves", "definition": "The energy of the path's end less that of the reactants apart.", "eV": {"r²SCAN+rVV10": -0.42, "HSE06-D3(BJ)": -0.36, "rev-vdW-DF2": 0.03, "RPBE": 1.15, "ωB97M-V": -0.3}, "agreement": "The slab's 4 methods with dispersion lie on both sides of zero, and span 0.45 eV, or 107% of r²SCAN+rVV10's value. RPBE, without dispersion, has the opposite sign to r²SCAN+rVV10."}, {"quantity": "desorption energy of what leaves", "definition": "The energy of the products apart less that of the path's end. It includes the surface's relaxation afterwards, and no barrier to it was searched for.", "eV": {"r²SCAN+rVV10": 2.26, "HSE06-D3(BJ)": 2.16, "rev-vdW-DF2": 1.76, "RPBE": 0.58, "ωB97M-V": 2.24}, "agreement": "The slab's 4 methods with dispersion agree on the sign, and span 0.50 eV, or 22% of r²SCAN+rVV10's value. RPBE, without dispersion, has the same sign as r²SCAN+rVV10."}, {"quantity": "reaction energy once the surface has settled", "definition": "The same equation's energy, with the surface after in the lowest form that a separate search found for the ligand on that atom. It was relaxed by DFT, at a cutoff of 570 eV throughout, and no path to it was calculated. This record's doubts don't cover that form.", "eV": {"r²SCAN+rVV10": 1.04, "rev-vdW-DF2": 1.09, "RPBE": 1.35, "HSE06-D3(BJ)": 1.06, "ωB97M-V": 1.09}, "agreement": "The slab's 4 methods with dispersion agree on the sign, and span 0.05 eV, or 5% of r²SCAN+rVV10's value. RPBE, without dispersion, has the same sign as r²SCAN+rVV10."}], "rate_constants": {"about": "log₁₀ of rates in s⁻¹ over one saddle at one site, by harmonic transition-state theory. Each takes its method's energies, and r²SCAN+rVV10's quantum vibrations of the atoms that the zero-point terms cover, with those under 50 cm⁻¹ raised to that. The spread is that of the methods with dispersion. It isn't the whole error, since tunnelling, other paths, anharmonic motion and the other atoms' entropy are left out. None is given where a barrier is too low for the theory, or from a molecule that the method binds by under 3kT. They haven't been checked against measurements, and aren't rates of growth or etching.", "tables": [{"of": "From the path's start over the saddle. The molecule can desorb instead, so this doesn't rank gases by how readily they react. The products lie above this saddle, so the whole step can be far slower.", "rates": [{"celsius": 150, "log10_per_second": {"r²SCAN+rVV10": 6.8, "HSE06-D3(BJ)": 6.0, "rev-vdW-DF2": 4.8, "RPBE": null, "ωB97M-V": 5.5}, "spread_in_decades": 2.0}, {"celsius": 250, "log10_per_second": {"r²SCAN+rVV10": 7.6, "HSE06-D3(BJ)": 7.0, "rev-vdW-DF2": 5.9, "RPBE": null, "ωB97M-V": 6.5}, "spread_in_decades": 1.7}, {"celsius": 350, "log10_per_second": {"r²SCAN+rVV10": 8.2, "HSE06-D3(BJ)": 7.6, "rev-vdW-DF2": 6.7, "RPBE": null, "ωB97M-V": 7.2}, "spread_in_decades": 1.5}]}, {"of": "Backwards from the path's end over the saddle. The molecule can desorb instead, so this doesn't rank gases by how readily they react.", "rates": [{"celsius": 150, "log10_per_second": {"r²SCAN+rVV10": 11.1, "HSE06-D3(BJ)": 11.4, "rev-vdW-DF2": null, "RPBE": 11.3, "ωB97M-V": 10.8}}, {"celsius": 250, "log10_per_second": {"r²SCAN+rVV10": 11.4, "HSE06-D3(BJ)": 11.6, "rev-vdW-DF2": null, "RPBE": 11.6, "ωB97M-V": 11.2}}, {"celsius": 350, "log10_per_second": {"r²SCAN+rVV10": 11.6, "HSE06-D3(BJ)": 11.8, "rev-vdW-DF2": null, "RPBE": 11.7, "ωB97M-V": 11.4}}]}]}, "notes": ["Where two minima follow each other on the path, the saddle between them wasn't located. They can differ in conformation or in bonding."], "states": {"about": "All of these are r²SCAN+rVV10's, unless a key names another method. An atom's number is its place in the cell, and a bonded neighbour is any atom within about 1.3 times the sum of the covalent radii, which at a saddle can be a mere contact. Energies count from the surface before the step, with any arriving gas far away. An imaginary wavenumber is from DFT's curvature along a direction that the optimiser's model gave, so its size is a lower limit. Stiff vibrations are the harmonic ones above 1300 cm⁻¹, of the atoms around the reacting bonds alone. A slab's gap and edges are those of the whole thin slab at its k-points, surface states and underside included, so they aren't the material's own. Where a molecule has no bound empty level, its LUMO is a state of its box. The dipole is the whole cell's, and is positive where its positive end is on top.", "in_order": [{"state": "the surface before the step", "is": "a minimum", "bonded_neighbours_Å": {"Zr17": "F112 1.88, F49 1.99, F70 2.06, F61 2.09, F73 2.10, F77 2.11", "F120": "Zr20 1.90"}, "bader_charges_e": {"Zr17": 2.89, "F120": -0.66}, "gap_eV": {"r²SCAN+rVV10": 5.53, "HSE06-D3(BJ)": 7.03}, "band_edges_from_the_vacuum_eV": {"r²SCAN+rVV10": {"highest_filled": -10.1, "lowest_empty": -4.57}, "HSE06-D3(BJ)": {"highest_filled": -11.23, "lowest_empty": -4.21}}, "dipole_e_Å": 0.5}, {"state": "the arriving gas", "is": "a molecule of ZnC₄H₁₀", "lengths_Å": {"Zn136–C144": 1.93}, "bonded_neighbours_Å": {"Zn136": "C137 1.93, C144 1.93", "C144": "H146 1.10, H147 1.10, C145 1.53, Zn136 1.93"}, "bader_charges_e": {"Zn136": 0.78, "C144": -0.31}, "homo_lumo_gap_eV": {"r²SCAN+rVV10": 5.2, "HSE06-D3(BJ)": 5.56}}, {"state": "the path's start", "is": "a minimum", "energy_eV": -0.64, "lengths_Å": {"C144–Zr17": 4.55, "Zn136–F120": 2.63, "Zn136–C144": 1.94}, "bonded_neighbours_Å": {"Zr17": "F112 1.88, F49 1.99, F70 2.06, F61 2.09, F73 2.10, F77 2.12", "F120": "Zr20 1.91", "Zn136": "C144 1.94, C137 1.95", "C144": "H146 1.10, H147 1.10, C145 1.53, Zn136 1.94"}, "bader_charges_e": {"Zr17": 2.89, "F120": -0.69, "Zn136": 0.85, "C144": -0.29, "sum over the atoms from the gas": 0.07}, "gap_eV": {"r²SCAN+rVV10": 1.34, "HSE06-D3(BJ)": 2.16}, "dipole_e_Å": 0.53}, {"state": "intermediate 1", "is": "a minimum", "energy_eV": -0.49, "lengths_Å": {"C144–Zr17": 2.99, "Zn136–F120": 2.98, "Zn136–C144": 1.95}, "other_bonds_since_the_reactants": "Zr17–H146 formed"}, {"state": "the saddle", "is": "a saddle", "energy_eV": -0.3, "lengths_Å": {"C144–Zr17": 2.37, "Zn136–F120": 2.26, "Zn136–C144": 2.15}, "angles_deg": {"Zn136–C144–Zr17": 140, "C144–Zn136–F120": 88}, "imaginary_wavenumber_per_cm": 19, "bonded_neighbours_Å": {"Zr17": "F112 1.89, F70 2.11, F49 2.13, F61 2.17, F73 2.18, F77 2.18, C144 2.37", "F120": "Zr20 1.97, Zn136 2.26", "Zn136": "C137 1.93, C144 2.15, F120 2.26", "C144": "H147 1.09, H146 1.09, C145 1.52, Zn136 2.15, Zr17 2.37"}, "bader_charges_e": {"Zr17": 2.75, "F120": -0.72, "Zn136": 0.96, "C144": -0.49}, "gap_eV": {"r²SCAN+rVV10": 2.28, "HSE06-D3(BJ)": 3.16}, "dipole_e_Å": 0.94, "other_bonds_since_the_reactants": "Zr21–F117 parted"}, {"state": "the path's end", "is": "a minimum", "energy_eV": -0.42, "lengths_Å": {"C144–Zr17": 2.22, "Zn136–F120": 2.11, "Zn136–C144": 3.04}, "bonded_neighbours_Å": {"Zr17": "F112 1.89, F70 2.16, F61 2.19, F49 2.21, F77 2.23, F73 2.24, C144 2.22", "F120": "Zr20 1.98, Zn136 2.11", "Zn136": "C137 1.93, F117 1.99, F120 2.11, F113 2.21", "C144": "H146 1.10, H147 1.10, C145 1.52, Zr17 2.22"}, "bader_charges_e": {"Zr17": 2.67, "F120": -0.73, "Zn136": 1.1, "C144": -0.36}, "gap_eV": {"r²SCAN+rVV10": 1.9, "HSE06-D3(BJ)": 2.86}, "dipole_e_Å": 0.73, "other_bonds_since_the_reactants": "F113–Zn136 and F117–Zn136 formed, and Zr21–F117 parted"}, {"state": "the surface after the step", "is": "a minimum", "lengths_Å": {"C144–Zr17": 2.22}, "bonded_neighbours_Å": {"Zr17": "F112 1.89, F61 2.21, F70 2.21, F49 2.22, F77 2.23, F73 2.24, C144 2.22", "C144": "H146 1.10, H147 1.10, C145 1.52, Zr17 2.22"}, "bader_charges_e": {"Zr17": 2.65, "C144": -0.35}, "gap_eV": {"r²SCAN+rVV10": 1.9, "HSE06-D3(BJ)": 2.88}, "band_edges_from_the_vacuum_eV": {"r²SCAN+rVV10": {"highest_filled": -6.47, "lowest_empty": -4.57}, "HSE06-D3(BJ)": {"highest_filled": -7.1, "lowest_empty": -4.23}}, "dipole_e_Å": 0.48}, {"state": "the leaving gas", "is": "a molecule of ZnC₂H₅F", "lengths_Å": {"Zn136–F120": 1.74}, "stiff_vibrations_per_cm": [1449, 3025, 3066], "bonded_neighbours_Å": {"F120": "Zn136 1.74", "Zn136": "F120 1.74, C137 1.90"}, "bader_charges_e": {"F120": -0.72, "Zn136": 0.99}, "homo_lumo_gap_eV": {"r²SCAN+rVV10": 6.21, "HSE06-D3(BJ)": 6.73}}]}, "structures": {"about": "Positions in Å of the reacting groups and the atoms that hold them, with the vacuum along +z. The minima and saddles are r²SCAN+rVV10's. The slab is periodic in its plane, so two bonded atoms may be printed a cell apart.", "the path's start": "Zr17 1.14 2.70 14.74; Zr20 0.59 -1.50 12.48; F49 -0.48 1.55 14.67; F61 -0.10 4.36 14.46; F70 2.47 1.15 14.48; F73 2.74 4.01 14.42; F77 0.90 2.81 12.64; F112 1.23 2.87 16.61; F113 2.89 -3.82 15.78; F117 3.48 -1.63 14.46; F120 0.91 -1.04 14.31; Zn136 0.79 -2.00 16.76; C137 -0.75 -3.14 16.36; C138 -1.95 -2.86 17.26; H139 -0.44 -4.19 16.44; H140 -1.00 -2.95 15.31; H141 -1.69 -2.98 18.32; H142 -2.79 -3.54 17.08; H143 -2.33 -1.85 17.14; C144 2.20 -0.84 17.39; C145 1.94 -0.15 18.74; H146 2.38 -0.09 16.62; H147 3.11 -1.44 17.45; H148 1.06 0.49 18.69; H149 2.78 0.47 19.05; H150 1.76 -0.88 19.54", "the saddle": "Zr17 1.07 2.75 14.90; Zr20 0.59 -1.52 12.53; F49 -0.75 1.68 14.65; F61 -0.27 4.38 14.42; F70 2.62 1.42 14.37; F73 2.74 4.04 14.35; F77 0.80 2.75 12.74; F112 1.18 3.81 16.47; F113 2.92 -3.68 15.64; F117 3.47 -0.96 14.98; F120 0.87 -1.22 14.45; Zn136 1.42 -1.10 16.64; C137 0.91 -2.70 17.60; C138 -0.09 -3.50 16.76; H139 0.47 -2.40 18.55; H140 1.80 -3.29 17.81; H141 -1.01 -2.94 16.57; H142 -0.37 -4.43 17.26; H143 0.34 -3.77 15.80; C144 1.13 1.02 16.52; C145 0.12 1.27 17.63; H146 0.84 0.45 15.64; H147 2.20 1.09 16.74; H148 -0.88 1.40 17.22; H149 0.38 2.18 18.17; H150 0.05 0.46 18.37", "the path's end": "Zr17 1.06 2.77 14.95; Zr20 0.58 -1.52 12.53; F49 -0.81 1.65 14.64; F61 -0.33 4.37 14.43; F70 2.63 1.38 14.44; F73 2.83 3.99 14.33; F77 0.77 2.72 12.74; F112 1.24 3.99 16.39; F113 2.79 -3.50 15.54; F117 3.48 -0.95 15.08; F120 0.91 -1.26 14.47; Zn136 1.99 -1.57 16.25; C137 0.97 -2.06 17.81; C138 -0.51 -2.21 17.42; H139 1.09 -1.31 18.59; H140 1.37 -3.00 18.19; H141 -0.93 -1.28 17.04; H142 -1.11 -2.52 18.27; H143 -0.64 -2.97 16.64; C144 0.99 1.28 16.60; C145 -0.02 1.59 17.69; H146 0.75 0.33 16.10; H147 2.02 1.22 17.00; H148 -1.02 1.74 17.27; H149 0.25 2.51 18.22; H150 -0.10 0.79 18.43"}, "notes_on_the_results": {"doubts": ["The highest saddle lies 0.8 eV above the top of the potential's best path. Either the potential is that far off here, or DFT has lost a lower route.", "This path leaves the surface 0.80 eV above its lowest form, so its reaction energy, and any rise to its products, overstate what the exchange has to cost."]}, "run_times": ["search for a molecule's low forms with the learned potential OrbMol-v2, 2 runs (9 to 15 atoms): 17 to 43 s each on 8 vCPUs (AMD EPYC, Intel Xeon).", "search for the step's paths with the learned potential PET-MAD and D3(BJ) (150 atoms): 22,847 s on 16 vCPUs (AMD EPYC).", "r²SCAN+rVV10 relaxation, with the learned potential PET-MAD choosing the steps, 12 runs (135 to 150 atoms): 48 to 980 s each on 16 vCPUs (AMD EPYC, AMD EPYC 9755, Intel Xeon 6975P-C).", "r²SCAN+rVV10 single point, with a search for lower electronic states, 16 runs (135 to 150 atoms): 111 to 553 s each on 16 vCPUs (AMD EPYC, AMD EPYC 9755, Intel Xeon, Intel Xeon 6975P-C, Intel Xeon Platinum 8259CL).", "r²SCAN+rVV10 relaxation of a molecule in the DFT code, with the learned potential PET-MAD choosing the steps, 3 runs (9 to 15 atoms): 20 to 74 s each on 8 vCPUs (AMD EPYC, AMD EPYC 9755, Intel Xeon).", "r²SCAN+rVV10 single point of a molecule in the DFT code, with a search for lower electronic states, 5 runs (9 to 15 atoms): 27 to 74 s each on 8 vCPUs (AMD EPYC, AMD EPYC 9755, Intel Xeon).", "r²SCAN+rVV10 search for saddles and their ends in the DFT code, with the learned potential PET-MAD choosing the steps (150 atoms): 11,464 s on 16 vCPUs (Intel Xeon 6975P-C).", "rev-vdW-DF2 single point of a molecule in the DFT code, with a search for lower electronic states, 4 runs (9 to 15 atoms): 27 to 61 s each on 8 vCPUs (AMD EPYC, AMD EPYC 9755, Intel Xeon).", "RPBE single point of a molecule in the DFT code, with a search for lower electronic states, 4 runs (9 to 15 atoms): 14 to 46 s each on 8 vCPUs (AMD EPYC, AMD EPYC 9755, Intel Xeon).", "HSE06-D3(BJ) single point of a molecule in the DFT code, with a search for lower electronic states, 2 runs (9 to 15 atoms): 39 to 109 s each on 8 vCPUs (AMD EPYC 9755, Intel Xeon).", "ωB97M-V single point of a molecule in the DFT code, with a search for lower electronic states, 2 runs (9 to 15 atoms): 115 to 236 s each on 8 vCPUs (AMD EPYC 9755, Intel Xeon).", "rev-vdW-DF2 single point, with a search for lower electronic states, 3 runs (135 to 141 atoms): 48 to 105 s each on 16 vCPUs (AMD EPYC, Intel Xeon).", "RPBE single point, with a search for lower electronic states, 3 runs (135 to 141 atoms): 36 to 64 s each on 16 vCPUs (AMD EPYC).", "HSE06-D3(BJ) single point, with a search for lower electronic states (135 atoms): 883 s on 16 vCPUs (Intel Xeon).", "ωB97M-V single point, with a search for lower electronic states (135 atoms): 2,100 s on 16 vCPUs (AMD EPYC).", "rev-vdW-DF2 single points on 4 structures in the DFT code, with a search for lower electronic states (150 atoms): 496 s on 16 vCPUs (Intel Xeon 6975P-C).", "RPBE single points on 4 structures in the DFT code, with a search for lower electronic states (150 atoms): 430 s on 16 vCPUs (AMD EPYC 9755).", "HSE06-D3(BJ) single points on 4 structures in the DFT code, with a search for lower electronic states (150 atoms): 95 s on one H100.", "ωB97M-V single points on 4 structures in the DFT code, with a search for lower electronic states (150 atoms): 253 s on one H100.", "r²SCAN+rVV10 force constants by finite differences in the DFT code, 5 runs (135 to 150 atoms): 1,348 to 4,642 s each on 16 vCPUs (AMD EPYC 9755, Intel Xeon 6975P-C, Intel Xeon Platinum 8488C).", "r²SCAN+rVV10 force constants by finite differences in the DFT code, 2 runs (9 to 15 atoms): 194 to 539 s each on 8 vCPUs (AMD EPYC 9755, Intel Xeon).", "search for bound states with the learned potential PET-MAD and D3(BJ) (150 atoms): 648 s on 16 vCPUs (AMD EPYC).", "HSE06-D3(BJ) single point, with a search for lower electronic states, 2 runs (135 to 141 atoms): 21 to 27 s each on one H200.", "ωB97M-V single point, with a search for lower electronic states (135 atoms): 58 s on one H100.", "search for low forms with the learned potential PET-MAD and D3(BJ) (141 atoms): 2,637 s on 16 vCPUs (AMD EPYC).", "ωB97M-V single point, with a search for lower electronic states (141 atoms): 85 s on one H200.", "r²SCAN+rVV10 relaxation of a molecule in the DFT code, with the learned potential OrbMol-v2 choosing the steps, 2 runs (9 to 15 atoms): 21 s each on 16 vCPUs (AMD EPYC).", "HSE06-D3(BJ) single point of a molecule in the DFT code, with a search for lower electronic states, 2 runs (9 to 15 atoms): 10 to 13 s each on one H200.", "ωB97M-V single point of a molecule in the DFT code, with a search for lower electronic states, 2 runs (9 to 15 atoms): 15 to 20 s each on one H200."]}